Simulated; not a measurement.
{"formula": "C4H10Cl2NOP", "space_group": "P2_1/c", "property": "spin–orbit splittings at the band edges", "method": {"name": "r²SCAN with spin–orbit coupling", "program": "dft", "known_error": "In our tests on 11 semiconductors with no atom heavier than tellurium, r²SCAN's split-off energies were typically 5% under the measured ones (in Carrier and Wei, arXiv:cond-mat/0403409), while its gaps are usually too narrow, and its spin splittings have had only one test against measurement (Sakano et al., arXiv:1205.3005)."}, "notes": ["The bands, and so the gap, were made self-consistent with spin–orbit coupling, with no atom moved.", "The crystal has an inversion, which with time reversal keeps every level twofold, so no band's spins are split.", "Coordinates of k are in the reciprocal axes of the conventional cell.", "The remaining notes are on the crystal's structure and ground state.", "In a crystal of molecules, the gap in r²SCAN+rVV10 was typically 35 to 45% narrower than by G₀W₀ in our tests."], "structure": {"cell": {"a": 8.177, "b": 10.106, "c": 10.807, "beta": 113.36}, "sites": [["C", "4e", 0.1143, 0.099, 0.1289], ["C", "4e", 0.1263, 0.1923, 0.7568], ["C", "4e", 0.2173, 0.1755, 0.2583], ["C", "4e", 0.2329, 0.0938, 0.3813], ["H", "4e", 0.0212, 0.5801, 0.3796], ["H", "4e", -0.0082, 0.2094, 0.7513], ["H", "4e", 0.1068, 0.1557, 0.0407], ["H", "4e", 0.1169, 0.1332, 0.6695], ["H", "4e", 0.1001, 0.0701, 0.376], ["H", "4e", 0.1777, 0.004, 0.1286], ["H", "4e", 0.2007, 0.1356, 0.848], ["H", "4e", 0.303, 0.0011, 0.3847], ["H", "4e", 0.305, 0.1481, 0.4745], ["H", "4e", 0.4221, 0.1905, 0.7583], ["P", "4e", 0.4528, 0.6116, 0.2415], ["O", "4e", 0.4856, 0.0301, 0.7318], ["N", "4e", 0.3991, 0.2108, 0.2665], ["Cl", "4e", 0.2169, 0.6725, 0.098], ["Cl", "4e", 0.4082, 0.6538, 0.4096]], "relaxed_in": "r²SCAN+rVV10", "starting_structure": "a measured one from the Crystallography Open Database"}, "values": {"r²SCAN_gap_without_the_coupling_eV": 4.85, "r²SCAN_gap_with_the_coupling_eV": 4.85, "valence_top_at": "zone-boundary point k = (0.5, 0, 0)", "conduction_bottom_at": "near k = (0.38, 0, −0.17)", "valence_spin_splitting_meV": 0, "valence_spin_splitting_coefficient_α_eV_Å": 0, "conduction_spin_splitting_meV": 0, "conduction_spin_splitting_coefficient_α_eV_Å": 0}, "ground_state": {"method": "r²SCAN+rVV10", "program": "dft", "energy_above_hull_meV_per_atom": 101, "magnetic_order": "none"}, "notes_on_the_results": {"notes": ["Without the coupling, neither edge is a threefold level that lies clear of the other bands, so no split-off energy is given.", "The remaining notes are on the crystal's structure and ground state.", "Its volume ends 6% smaller than in the measured structure from which it began. The calculation leaves out thermal and zero-point expansion."]}, "run_times": {"this_property": ["r²SCAN single point, 2 runs (76 atoms): 11 s (16 k-points) and 19 s (48 k-points) on 16 vCPUs (AMD EPYC).", "r²SCAN single point with band energies, 2 runs (76 atoms, 16 k-points): 17 s (bands at 15 k-points) and 38 s (bands at 64 k-points) on 16 vCPUs (AMD EPYC).", "r²SCAN+SOC single point with band energies (76 atoms, 16 k-points, with a search for the band edges over many further k-points): 29 s on 16 vCPUs (AMD EPYC).", "Together these used 30 vCPU-minutes."]}}